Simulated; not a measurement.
{"formula": "Ba2In4Ga3Bi", "space_group": "P-4m2", "property": "Bader charges", "method": {"name": "r²SCAN, with Bader's analysis of the density", "program": "our DFT code", "known_error": "In our tests on over 100 crystals, our DFT code's and VASP's mean charges of an element differed by 0.01 e in the median, and by about 0.3 e at most, in perchlorates, where our DFT code's match a calculation with all the electrons."}, "notes": ["Sites are numbered by element in the order of the structure's list, and are given only where an element's atoms differ by 0.05 e or more.", "A Bader charge is not an oxidation state: in a salt it's usually smaller, and in an alloy it also counts how the atoms share the space.", "Our own script averages the atoms' charges, and gives any maximum of the density on a bond between two like atoms of a non-metal or metalloid to those atoms.", "Electrons between the atoms, as in an electride, count as an atom's unless the density has a maximum there.", "The values leave out spin–orbit coupling."], "structure": {"cell": {"a": 5.041, "c": 11.24}, "sites": [["Ba", "2g", 0, 0.5, 0.2452], ["In", "1a", 0, 0, 0], ["In", "1b", 0.5, 0.5, 0], ["In", "2g", 0, 0.5, 0.6397], ["Ga", "1c", 0.5, 0.5, 0.5], ["Ga", "2g", 0, 0.5, 0.8787], ["Bi", "1d", 0, 0, 0.5]], "relaxed_in": "r²SCAN", "starting_structure": "a calculated one from the Alexandria database"}, "values": {"mean_charges_e": {"Ba": 1.27, "In": -0.16, "Ga": -0.46, "Bi": -0.54}, "charges_of_unlike_sites_e": {"Ga1": -0.41, "Ga2": -0.49}, "mean_basin_volumes_Å3": {"Ba": 29.6, "In": 28.5, "Ga": 26.0, "Bi": 34.5}}, "ground_state": {"method": "r²SCAN", "program": "our DFT code", "energy_above_hull_meV_per_atom": 80, "magnetic_order": "none"}, "run_times": {"this_property": ["Our DFT code, r²SCAN single point with Bader charges (10 atoms, 294 k-points): 37 s on 4 vCPUs (AMD EPYC)."]}}